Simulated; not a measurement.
{"material": "amorphous SiO₂/largely crystalline HfO₂ with an oxide layer of 50% Ge and 50% Nb", "family": "dipole layers between amorphous silica and largely crystalline hafnia", "design": {"dopant": "Nb", "codopant": "Ge", "share": 50}, "added_cations_1e14_per_cm2": {"Ge": 3.63, "Nb": 3.63}, "method": "Learned potentials made this structure. NEP89 quenched the two films, and PET-MAD relaxed them, and then, with every mass set to 25 u, melted the middle of the stack at 5000 K, held it at 3200 K for 4.5 ps, cooled it to 1400 K in 9 ps and then to 100 K, and relaxed it. r²SCAN at 500 eV (PAW, Γ point, dipole correction) then relaxed it for up to 12 steps, towards 0.12 eV/Å. Atoms tagged 0 stayed where the potentials put them, and those tagged 2 moved as one body. The undoped stacks' and crystalline oxides' values were calculated beforehand in the DFT code, with the same PAW files. A threshold shift is the vacuum step of a blank, which is the same stack with a layer of HfO₂, less this stack's.", "check_against_measurements": "This method missed its check: for six elements, differences between mean shifts were 0.32 V off, where 0.25 was allowed and predicting no change gives 0.44. That supports a large change's direction, and not its size. The other quantities are unchecked. No measured shift was compared for Ge. No measured shift was compared for Nb.", "limits": "There is no silicon channel, gate metal or fixed charge, and the layer was put at the interface by hand. The potentials have no explicit long-range electrostatics. PET-MAD's energies favour large dipoles more than r²SCAN's do, so it probably exaggerates differences between layers. The slab's free faces can set its gap. The melt's height is fixed by an assumed volume for each oxide, which the added thickness mostly repeats.", "note": "This is one small glass. Its step scatters from glass to glass by 0.6 to 1.2 V, depending on the layer, so only the mean of many is a prediction. A state's shares are as the DFT code divides it among the atoms, and another division would give other shares.", "zero_of_the_shifts": "The blank only adds HfO₂ to HfO₂, which should shift nothing, yet its vacuum step lies 0.26 ± 0.05 V from that of the stack with no layer, for an unknown cause. So the zero of these shifts is unsure by about that much, and those from the blank were mostly more negative than the measured ones. This layer's mean shift is negative from the blank and positive from the stack with no layer, so the calculation doesn't show which way it moves a threshold.", "threshold_shift_of_all_cells_V": {"mean": -0.135, "standard_error": 0.064, "cells": 125, "mean_from_the_stack_with_no_layer": 0.124}, "r2SCAN": {"vacuum_step_hafnia_less_silica_eV": -1.688, "slab_gap_eV": 2.289, "highest_filled_state_shares": {"Si": 0.06, "O": 0.94, "Hf": 0.0, "Nb": 0.0, "Ge": 0.0}, "lowest_empty_state_shares": {"Si": 0.0, "O": 0.32, "Hf": 0.07, "Nb": 0.59, "Ge": 0.02}, "threshold_shift_V": -0.107, "largest_force_left_eV_per_angstrom": 0.051, "dopants": {"Ge": {"effective_coordination_number": 4.3, "oxygen_bond_angstrom": 1.776, "share_of_its_oxygens_on_Si": 0.38, "share_of_its_oxygens_on_Hf": 0.56}, "Nb": {"effective_coordination_number": 4.76, "oxygen_bond_angstrom": 1.915, "share_of_its_oxygens_on_Si": 0.19, "share_of_its_oxygens_on_Hf": 0.81}}, "Si_O_Si_bridges": 41, "oxygens_on_one_Si": 14, "O_O_bonds": 0}, "structure_from_the_learned_potentials": {"cell_angstrom": [10.5, 10.5, 29.0], "elements": "Si O O Si O O Si O O O O O O O O O O O Si Si O Si O O O O Si Si O O Si O O Si Si O Si O Si Si O O O O Si Si O O O O O O O Si Si O O O Si Si Si O O Si O O O Si O O O Si O O O O Hf O O O O Hf O O O O Hf O O O O O O Hf O Hf O O Hf O O O O Hf Hf Hf Hf Hf O Hf Hf Hf Hf O Hf Hf Hf O Hf O O O O Hf O Hf O O O O O O O O O O Hf O O Hf O Hf O O O O O O O Nb Ge O O O O O O O Ge Ge O Nb Nb O O Nb O O O Ge", "tags": "00100110100011011001000010011011101100100111100001101101110010010111010111121121111211222212122221221222112121112122112211122111221212221122211211111111111111111111111111", "positions_angstrom": [[9.808, 4.388, 5.879], [6.827, 3.411, 7.672], [8.52, 4.481, 16.498], [0.954, 9.727, 6.326], [6.502, 7.398, 5.33], [3.833, 8.587, 9.11], [3.458, 4.701, 9.235], [2.878, 5.903, 8.234], [8.441, 7.651, 9.694], [0.759, 0.532, 5.34], [5.803, 4.938, 5.882], [9.678, 7.114, 7.334], [9.666, 5.847, 12.284], [4.878, 10.496, 10.837], [9.866, 4.404, 7.493], [0.382, 7.928, 10.787], [9.21, 1.759, 11.803], [4.779, 7.23, 7.167], [6.358, 0.833, 6.314], [10.095, 1.414, 10.48], [8.28, 4.0, 5.484], [10.03, 7.358, 5.771], [0.396, 3.266, 5.386], [7.738, 0.859, 7.213], [8.382, 3.818, 9.601], [0.888, 8.255, 5.645], [6.811, 3.658, 6.076], [7.618, 8.315, 10.968], [2.617, 9.353, 11.186], [4.859, 0.7, 7.03], [0.27, 6.346, 11.134], [5.678, 7.869, 14.171], [6.538, 1.894, 9.915], [3.263, 0.778, 7.464], [6.818, 3.402, 9.318], [4.406, 6.098, 9.814], [3.914, 7.117, 8.51], [10.159, 9.804, 7.348], [6.354, 0.624, 10.91], [6.037, 6.415, 6.525], [4.265, 3.652, 8.491], [1.682, 5.988, 11.927], [6.694, 1.034, 12.474], [2.771, 4.126, 10.602], [10.066, 4.522, 13.184], [0.844, 1.93, 6.191], [7.196, 6.24, 7.684], [6.655, 10.052, 5.333], [10.175, 5.834, 5.204], [0.641, 3.667, 12.296], [6.25, 7.452, 10.97], [2.39, 1.992, 6.754], [8.184, 8.216, 12.483], [3.603, 9.916, 10.05], [7.415, 8.677, 5.727], [0.557, 0.209, 10.956], [0.187, 2.762, 9.759], [3.134, 0.636, 9.083], [9.21, 0.554, 7.86], [8.287, 7.394, 8.102], [2.095, 4.398, 12.033], [6.299, 2.237, 5.469], [8.869, 8.301, 5.083], [1.041, 9.261, 11.532], [10.222, 1.77, 7.39], [1.4, 6.737, 16.344], [7.046, 2.44, 14.986], [9.89, 4.07, 9.103], [7.6, 8.695, 7.37], [9.105, 0.681, 9.433], [2.43, 9.941, 6.994], [4.445, 6.852, 13.963], [4.572, 1.817, 18.336], [7.302, 9.843, 10.589], [3.974, 5.624, 18.075], [6.302, 9.057, 23.906], [1.173, 7.846, 14.644], [2.809, 0.088, 20.21], [2.804, 9.06, 23.908], [0.75, 9.021, 13.08], [2.622, 7.931, 19.982], [4.64, 0.101, 19.305], [6.26, 6.821, 17.247], [4.549, 6.655, 21.903], [9.174, 0.668, 14.478], [7.499, 2.007, 18.058], [4.547, 2.657, 23.48], [9.8, 6.618, 23.865], [1.051, 9.379, 22.094], [2.8, 3.805, 23.917], [0.275, 8.486, 18.366], [6.298, 1.364, 23.85], [0.291, 4.597, 18.161], [2.801, 10.494, 22.374], [1.043, 1.409, 21.895], [6.303, 10.495, 22.378], [4.546, 1.404, 21.894], [8.24, 4.596, 19.188], [9.802, 10.499, 22.38], [9.802, 9.062, 23.912], [10.007, 10.106, 20.257], [4.552, 9.377, 22.089], [8.051, 1.408, 21.898], [4.552, 7.911, 23.484], [0.727, 8.099, 20.252], [5.77, 1.842, 16.811], [1.048, 2.657, 23.485], [7.648, 7.568, 14.296], [6.295, 3.806, 23.907], [1.16, 1.151, 19.616], [8.306, 0.317, 19.268], [8.051, 6.549, 19.499], [8.053, 7.911, 23.485], [9.88, 6.607, 20.222], [6.299, 5.245, 22.384], [2.799, 5.246, 22.39], [4.268, 6.802, 19.814], [9.995, 2.565, 16.692], [1.051, 7.913, 23.49], [9.799, 1.366, 23.855], [9.596, 7.295, 15.157], [1.372, 0.748, 17.727], [9.052, 6.746, 17.6], [9.801, 5.248, 22.391], [8.054, 6.657, 21.902], [10.351, 5.572, 16.41], [2.864, 5.345, 20.259], [0.464, 9.312, 15.834], [8.051, 4.131, 22.097], [8.055, 9.38, 22.092], [7.784, 8.669, 18.731], [2.801, 6.618, 23.861], [6.429, 0.153, 20.159], [2.797, 1.364, 23.845], [1.05, 4.132, 22.102], [6.304, 6.615, 23.855], [0.228, 0.854, 16.126], [4.964, 8.568, 18.753], [4.546, 4.128, 22.092], [8.049, 2.659, 23.484], [9.798, 3.808, 23.917], [2.239, 4.413, 18.57], [7.172, 5.635, 14.385], [1.047, 6.66, 21.907], [2.555, 3.828, 16.576], [2.983, 3.885, 13.297], [9.158, 10.44, 17.432], [1.545, 1.697, 14.817], [4.341, 1.95, 15.362], [2.848, 2.958, 14.99], [5.094, 5.612, 16.75], [0.318, 4.927, 14.546], [2.105, 2.815, 19.561], [8.746, 3.65, 13.62], [3.029, 7.6, 14.013], [7.586, 8.672, 16.079], [4.692, 5.904, 12.621], [6.193, 4.377, 10.563], [5.572, 5.885, 11.131], [6.391, 8.621, 17.514], [0.032, 5.407, 9.828], [8.999, 3.249, 18.172], [9.521, 8.53, 17.007], [5.938, 4.066, 16.544], [6.187, 6.077, 20.159], [8.221, 1.716, 13.394], [9.679, 1.986, 19.446], [5.856, 10.346, 17.313], [4.36, 5.757, 15.198], [7.376, 4.159, 15.257]]}, "structure_after_r2SCAN": {"cell_angstrom": [10.5, 10.5, 29.0], "elements": "Si O O Si O O Si O O O O O O O O O O O Si Si O Si O O O O Si Si O O Si O O Si Si O Si O Si Si O O O O Si Si O O O O O O O Si Si O O O Si Si Si O O Si O O O Si O O O Si O O O O Hf O O O O Hf O O O O Hf O O O O O O Hf O Hf O O Hf O O O O Hf Hf Hf Hf Hf O Hf Hf Hf Hf O Hf Hf Hf O Hf O O O O Hf O Hf O O O O O O O O O O Hf O O Hf O Hf O O O O O O O Nb Ge O O O O O O O Ge Ge O Nb Nb O O Nb O O O Ge", "tags": "00100110100011011001000010011011101100100111100001101101110010010111010111121121111211222212122221221222112121112122112211122111221212221122211211111111111111111111111111", "positions_angstrom": [[9.808, 4.388, 5.879], [6.827, 3.411, 7.672], [8.61, 4.8, 16.298], [0.954, 9.727, 6.326], [6.502, 7.398, 5.33], [3.858, 8.589, 9.118], [3.484, 4.721, 9.211], [2.878, 5.903, 8.234], [8.478, 7.652, 9.679], [0.759, 0.532, 5.34], [5.803, 4.938, 5.882], [9.678, 7.114, 7.334], [9.647, 6.058, 12.083], [4.902, 10.54, 10.838], [9.866, 4.404, 7.493], [0.408, 8.103, 10.58], [9.292, 1.946, 11.724], [4.779, 7.23, 7.167], [6.358, 0.833, 6.314], [10.157, 1.536, 10.412], [8.28, 4.0, 5.484], [10.03, 7.358, 5.771], [0.396, 3.266, 5.386], [7.738, 0.859, 7.213], [8.415, 3.883, 9.605], [0.888, 8.255, 5.645], [6.811, 3.658, 6.076], [7.64, 8.409, 10.875], [2.648, 9.413, 11.172], [4.859, 0.7, 7.03], [0.28, 6.533, 10.961], [5.755, 8.133, 13.998], [6.554, 1.949, 9.896], [3.263, 0.778, 7.464], [6.86, 3.445, 9.309], [4.473, 6.109, 9.767], [3.914, 7.117, 8.51], [10.159, 9.804, 7.348], [6.387, 0.656, 10.846], [6.037, 6.415, 6.525], [4.265, 3.652, 8.491], [1.691, 6.19, 11.764], [6.814, 1.024, 12.401], [2.756, 4.205, 10.558], [10.072, 4.787, 13.033], [0.844, 1.93, 6.191], [7.196, 6.24, 7.684], [6.655, 10.052, 5.333], [10.175, 5.834, 5.204], [0.646, 3.878, 12.216], [6.292, 7.526, 10.928], [2.39, 1.992, 6.754], [8.253, 8.461, 12.363], [3.646, 9.938, 10.037], [7.415, 8.677, 5.727], [0.662, 0.373, 10.873], [0.253, 2.869, 9.693], [3.154, 0.648, 9.078], [9.21, 0.554, 7.86], [8.287, 7.394, 8.102], [2.088, 4.606, 11.947], [6.299, 2.237, 5.469], [8.869, 8.301, 5.083], [1.056, 9.39, 11.399], [10.222, 1.77, 7.39], [1.505, 7.008, 16.211], [7.148, 2.683, 14.816], [9.915, 4.152, 9.085], [7.6, 8.695, 7.37], [9.137, 0.753, 9.433], [2.43, 9.941, 6.994], [4.52, 7.117, 13.808], [4.738, 2.176, 18.178], [7.28, 9.887, 10.376], [4.179, 5.917, 17.896], [6.493, 9.495, 23.671], [1.275, 8.094, 14.492], [2.969, 0.489, 19.988], [2.995, 9.498, 23.673], [0.671, 9.135, 12.92], [2.813, 8.335, 19.714], [4.806, 0.447, 19.101], [6.429, 7.164, 16.99], [4.739, 7.093, 21.669], [9.269, 0.868, 14.358], [7.652, 2.319, 17.874], [4.738, 3.095, 23.245], [9.991, 7.056, 23.63], [1.241, 9.817, 21.86], [2.991, 4.243, 23.682], [0.418, 8.822, 18.15], [6.489, 1.802, 23.616], [0.4, 4.892, 17.968], [2.992, 10.932, 22.14], [1.234, 1.847, 21.66], [6.493, 10.933, 22.143], [4.737, 1.842, 21.659], [8.386, 4.96, 18.95], [9.992, 10.937, 22.146], [9.993, 9.5, 23.678], [10.203, 10.489, 20.024], [4.742, 9.815, 21.854], [8.242, 1.846, 21.664], [4.743, 8.349, 23.25], [0.928, 8.499, 20.027], [5.902, 2.167, 16.634], [1.239, 3.095, 23.25], [7.718, 7.848, 14.172], [6.486, 4.244, 23.673], [1.338, 1.559, 19.391], [8.473, 0.676, 19.06], [8.236, 6.916, 19.307], [8.244, 8.349, 23.25], [10.08, 6.973, 20.0], [6.49, 5.683, 22.149], [2.99, 5.684, 22.155], [4.452, 7.16, 19.586], [10.109, 2.902, 16.452], [1.242, 8.351, 23.255], [9.989, 1.804, 23.62], [9.684, 7.611, 15.016], [1.544, 1.102, 17.515], [9.177, 7.09, 17.411], [9.991, 5.686, 22.156], [8.245, 7.095, 21.668], [10.428, 5.878, 16.239], [3.0, 5.767, 20.038], [0.635, 9.619, 15.646], [8.242, 4.569, 21.863], [8.245, 9.818, 21.857], [7.943, 9.021, 18.519], [2.992, 7.056, 23.626], [6.599, 0.524, 19.942], [2.987, 1.802, 23.611], [1.24, 4.57, 21.868], [6.494, 7.053, 23.62], [0.364, 1.172, 15.951], [5.156, 8.898, 18.554], [4.737, 4.566, 21.858], [8.24, 3.097, 23.25], [9.989, 4.246, 23.682], [2.368, 4.821, 18.351], [7.272, 5.91, 14.176], [1.237, 7.098, 21.672], [2.645, 4.127, 16.398], [3.009, 4.188, 13.211], [9.31, 10.776, 17.229], [1.666, 1.958, 14.613], [4.472, 2.218, 15.19], [2.968, 3.208, 14.85], [5.276, 5.924, 16.555], [0.338, 5.31, 14.342], [2.29, 3.217, 19.317], [8.783, 3.88, 13.492], [3.107, 7.872, 13.801], [7.706, 9.053, 15.877], [4.738, 6.072, 12.543], [6.228, 4.418, 10.552], [5.644, 5.952, 11.085], [6.542, 8.966, 17.307], [0.058, 5.526, 9.712], [9.135, 3.586, 17.967], [9.668, 8.865, 16.808], [6.076, 4.367, 16.309], [6.368, 6.43, 19.947], [8.277, 1.87, 13.286], [9.85, 2.348, 19.238], [5.971, 10.685, 17.117], [4.416, 6.085, 15.081], [7.522, 4.415, 15.013]]}, "run_times": ["melt and quench of 2 cells with the learned potential PET-MAD, 64 runs (170 atoms): 2,487 to 5,472 s each on 4 vCPUs (AMD EPYC, Intel Xeon).", "r²SCAN relaxation, 128 runs (170 atoms): 121 to 1,749 s each on 16 vCPUs (AMD EPYC, Intel Xeon).", "HSE06 single point, 4 runs (170 atoms): 461 to 986 s each on 16 vCPUs (AMD EPYC, Intel Xeon)."]}